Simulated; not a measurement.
{"subject": "A step of wet etching: the Ge–Ge bond of GeH₂(GeH₃)–GeH₃, attacked in water by water, with 3 further water molecules", "context": "The cluster is a free molecule that stands for one site of germanium, with no lattice to hold it. The etchant is met in rinses and every aqueous bath. Clusters and etchants are crossed systematically, so this needn't be a workable etch, and one step's rate isn't a film's etch rate.", "cluster_smiles": "[GeH3][GeH2:1][GeH3:2]", "etchant_smiles": "[OH2:3]", "numbered_atoms": "1 is the centre, 2 leaves it, and 3 or an atom like it attacks. Protons on N, O, S and halogens are free to move, so the names are of the starting forms.", "total_charge": 0, "method": {"search": "A learned potential (OrbMol-v2), with a correction for the solvent that we fitted to DFT, searched at random for the complexes, intermediates and saddles, with protons passing directly or by way of the other molecules. It kept only paths on which the named etchant breaks the named bond, though a water may bind the centre too, and which leave the cluster's other bonds whole. So an attack by another of the molecules, on another bond or on a capping group may be faster. Most of that search ran on a quicker network that we taught to copy the potential, which then refined the lowest. All structures are closed shells, so no path by way of radicals, or of the solid's own electrons and holes, was searched.", "structures_and_vibrations": "B3LYP-D4 in PySCF, in a C-PCM continuum of water with SMD's radii (but at least 2 Å for metals), then converged the lowest candidates, followed each saddle downhill to both its ends by relaxations in short steps, and gave the vibrations, by differences of its forces. Its basis is def2-SVP on H to F, and def2-TZVP on heavier atoms without the main groups' f functions, with diffuse functions on N, chalcogens and halogens. Every structure, vibration and energy here is from DFT or beyond. ", "energies": "Final energies are single points by PySCF, in the def2-TZVPD basis with density fitting, in SMD's continuum of water at 25 °C, with SMD18's radii for Br and I and at least 2 Å for each metal. Elements past Kr have def2's scalar-relativistic core potentials, and there is no other relativity, no spin–orbit coupling and no counterpoise correction. The second continuum is C-PCM, with 1.2 times the van der Waals radii (1.32 Å for H, and at least 2.4 Å for metals) and no surface tensions. The values in a vacuum are on the same structures. There most ions with two or more negative charges don't bind their last electrons, which only the basis holds in. CCSD(T) is a composite estimate of its basis limit in a vacuum, with ωB97M-V's solvation energy added: Hartree–Fock in quadruple zeta, MP2's correlation extrapolated from triple and quadruple zeta (both by PySCF), and Psi4's DLPNO-CCSD(T) less its local MP2 in triple zeta, with its normal cut-offs, but for a tight one on pairs and looser ones on triples. The bases are jun-cc-pV(n+d)Z for H, B to F and Al to Cl, cc-pwCVnZ for the d block, and aug-cc-pwCVnZ less its highest diffuse shell for the heavier p block, with core potentials from Cu on. The d block's outer cores and the heavier p block's d shells are correlated, and other cores are frozen. On 14 small reactions of ours, the local approximation was 0.014 eV (0.6% of their mean size) from canonical CCSD(T) on average, and at most 0.04 eV (3%), and bound every complex a little too weakly.", "charges_and_bond_orders": "Charges, Wiberg's bond orders (both in intrinsic atomic orbitals) and frontier levels are ωB97M-V's in SMD. Atoms are numbered by their lines in that point's own structure, and angles are in degrees.", "free_energies": "A free energy adds to each method's energy the zero-point and thermal terms of a rigid rotor and harmonic oscillator, with Grimme's free-rotor entropy for soft modes, at 1 mol/L. Each state is the lowest arrangement that was found for it, with no symmetry number or entropy of conformers, so values are for one bond. Changes of conformer and of hydrogen bonds, the moves of protons away from an intermediate's centre or within the reactants' and products' complexes, and a metal's uptake of water are all taken to be fast.", "barriers_and_rates": "The barrier is the largest rise in free energy along the path, from the separate reactants, their complex, or any intermediate that is reached before that rise's top. B3LYP-D4, with estimated thermal terms, judges which minima off the path are so reached. But where such a minimum seemed deep enough to raise the barrier, and its way in lay within about 30 kJ/mol of that top, ωB97M-V at 25 °C settles it for all methods. Every method's barrier is along the path that is lowest by ωB97M-V, which needn't be its own lowest. Rates are Eyring's, with no tunnelling or recrossing. The continuum is that of pure water at 25 °C at every temperature, which is a rough stand-in for a hot or concentrated bath, and its own entropy is counted in the energy. Bringing molecules together costs a gas's entropy here, so a barrier from the separate reactants probably grows too fast with temperature, by roughly 15 kJ/mol in 100 K, and these rates give no reliable activation energy."}, "known_errors": "These calculations missed their check against measurements, in every method. On 31 measured rates of molecules in water, ωB97M-V's barriers are 13 kJ/mol (17%) off on average, which is over a hundredfold in rate. It orders 49 of 53 clearly different pairs of molecules' rates rightly, but its differences are about as far off as the measured ones are large. Against 19 etch rates of Si, Ge and their compounds, each taken as one site's barrier, it's 27 kJ/mol (30%) off, and orders only 16 of 21 clear pairs rightly, so it doesn't predict selectivities. Its 22 activation energies are 30 kJ/mol (51%) too low on average. No molecule tested an oxidation, fluoride's attack on Si, or any bond of Si or Ge but Si–O, and nothing tested HfO₂, ZrO₂, a low-k film or any III–V compound but AlN. For bonds of Ge, ωB97M-V rightly makes SiGe slower than Si in TMAH, but with a barrier 40 kJ/mol (46%) too high. That of Ge in H₂O₂ is 57 (83%) too high, which wrongly makes it slower than Si there, though it really etches far faster. In our own tests, three new searches in place of the one, with an earlier and less thorough way of following them up, moved 102 barriers by 4 kJ/mol (6%) on average, 13 of them by over 10, and by at most 26. Converging and vibrating the structures again in a triple-zeta basis on every atom moved 21 smaller cases' barriers by 1.2 kJ/mol (1.4%) on average, and by at most 4. The forces leave out the grid's response. Adding it, on a finer grid, moved 34 structures' free energies by 0.3 kJ/mol on average (0.4% of a typical barrier), and by at most 3.", "separate_reactants": {"about": "The zero of every level is the cluster alone at 1 mol/L, and the etchant together with its waters at 13.8 mol/L, which is pure water's 55.3 shared among such clusters, each in the continuum.", "cluster": {"centre": "Ge2", "centre's_charge": 0.15, "centre's_neighbours": [{"atoms": "Ge2–Ge3", "group": "GeH₃, which leaves", "length_ang": 2.437, "bond_order": 0.99, "charge": 0.28}, {"atoms": "Ge2–Ge1", "group": "GeH₃", "length_ang": 2.437, "bond_order": 0.99, "charge": 0.28, "angle_from_the_leaving_atom": 111}, {"atoms": "Ge2–H7", "group": "H", "length_ang": 1.546, "bond_order": 0.97, "charge": -0.08, "angle_from_the_leaving_atom": 110}, {"atoms": "Ge2–H8", "group": "H", "length_ang": 1.546, "bond_order": 0.97, "charge": -0.08, "angle_from_the_leaving_atom": 110}], "highest_filled_eV": -9.348, "lowest_empty_eV": 1.337}, "etchant_with_its_waters": {"molecules": "4 H₂O", "highest_filled_eV": -11.552}}, "mechanism": "direct: no adduct of the new group was found to lie on the path", "lowest_path_found": [{"point": "the reactants' complex", "molecules": "Ge₃H₈ + 4 H₂O", "free_energy_at_25_C_kJ_per_mol": {"ωB97M-V": 20.1, "PBE0-D3(BJ)": 19.3, "r²SCAN-D4": 20.4, "LC-ωPBE-D3(BJ)": 18.5, "CCSD(T)": 23.5, "ωB97M-V in C-PCM": 37.6}, "energy_without_thermal_terms_by_ωB97M-V_kJ_per_mol": -25.8, "centre": "Ge2", "centre's_charge": 0.14, "centre's_neighbours": [{"atoms": "Ge2–Ge3", "group": "GeH₃, which leaves", "length_ang": 2.437, "bond_order": 0.99, "charge": 0.27}, {"atoms": "Ge2–Ge1", "group": "GeH₃", "length_ang": 2.437, "bond_order": 0.99, "charge": 0.27, "angle_from_the_leaving_atom": 111}, {"atoms": "Ge2–H11", "group": "H", "length_ang": 1.542, "bond_order": 0.97, "charge": -0.08, "angle_from_the_leaving_atom": 110}, {"atoms": "Ge2–H12", "group": "H", "length_ang": 1.546, "bond_order": 0.97, "charge": -0.07, "angle_from_the_leaving_atom": 110}]}, {"point": "held point 1", "what": "No lower saddle was found for this part, in which Ge2–O6 forms and Ge2–Ge3 breaks. In its place this is the structure relaxed with Ge2–Ge3 held apart, from which DFT falls to the bonded side when it's let go.", "force_left_on_that_bond_eV_per_ang": 0.06, "free_energy_at_25_C_kJ_per_mol": {"ωB97M-V": 168.8, "PBE0-D3(BJ)": 172.8, "r²SCAN-D4": 170.7, "LC-ωPBE-D3(BJ)": 185.7, "CCSD(T)": 183.8, "ωB97M-V in C-PCM": 192.1}, "energy_without_thermal_terms_by_ωB97M-V_kJ_per_mol": 132.0, "centre": "Ge2", "centre's_charge": 0.66, "centre's_neighbours": [{"atoms": "Ge2–Ge3", "group": "GeH₃, which leaves", "length_ang": 3.998, "bond_order": 0.04, "charge": -0.43}, {"atoms": "Ge2–Ge1", "group": "GeH₃", "length_ang": 2.438, "bond_order": 0.97, "charge": 0.28, "angle_from_the_leaving_atom": 72}, {"atoms": "Ge2–O6", "group": "OH₂", "length_ang": 1.928, "bond_order": 0.57, "charge": -0.69, "hydrogen_bonds_accepted": 0, "angle_from_the_leaving_atom": 142}, {"atoms": "Ge2–H11", "group": "H", "length_ang": 1.529, "bond_order": 0.96, "charge": -0.06, "angle_from_the_leaving_atom": 57}, {"atoms": "Ge2–H12", "group": "H", "length_ang": 1.536, "bond_order": 0.96, "charge": -0.07, "angle_from_the_leaving_atom": 115}]}, {"point": "intermediate 1", "what": "an intermediate with the bond broken and a new group on the centre", "molecules": "Ge₂H₇O⁺ + GeH₃⁻ + 3 H₂O", "free_energy_at_25_C_kJ_per_mol": {"ωB97M-V": 154.5, "PBE0-D3(BJ)": 151.9, "r²SCAN-D4": 148.3, "LC-ωPBE-D3(BJ)": 164.8, "CCSD(T)": 167.9, "ωB97M-V in C-PCM": 171.0}, "energy_without_thermal_terms_by_ωB97M-V_kJ_per_mol": 119.7, "centre": "Ge2", "centre's_charge": 0.66, "centre's_neighbours": [{"atoms": "Ge2–Ge3", "group": "GeH₃, which leaves", "length_ang": 4.295, "bond_order": 0, "charge": -0.29}, {"atoms": "Ge2–Ge1", "group": "GeH₃", "length_ang": 2.434, "bond_order": 0.98, "charge": 0.29, "angle_from_the_leaving_atom": 67}, {"atoms": "Ge2–O7", "group": "OH₂", "length_ang": 1.905, "bond_order": 0.6, "charge": -0.69, "hydrogen_bonds_accepted": 0, "angle_from_the_leaving_atom": 42}, {"atoms": "Ge2–H11", "group": "H", "length_ang": 1.536, "bond_order": 0.95, "charge": -0.07, "angle_from_the_leaving_atom": 133}, {"atoms": "Ge2–H12", "group": "H", "length_ang": 1.536, "bond_order": 0.95, "charge": -0.08, "angle_from_the_leaving_atom": 107}]}, {"point": "saddle 1", "what": "Between the two ends of its descents, H22 moves from O7 to Ge3.", "unstable_mode_per_cm": "651i", "that_mode_mostly_changes": ["O7–H22", "Ge3–H22"], "free_energy_at_25_C_kJ_per_mol": {"ωB97M-V": 151.3, "PBE0-D3(BJ)": 147.2, "r²SCAN-D4": 141.5, "LC-ωPBE-D3(BJ)": 158.7, "CCSD(T)": 164.2, "ωB97M-V in C-PCM": 165.0}, "energy_without_thermal_terms_by_ωB97M-V_kJ_per_mol": 122.0, "note": "By ωB97M-V, with the thermal terms, it lies under a neighbouring minimum, and so is no barrier from that side.", "centre": "Ge2", "centre's_charge": 0.66, "centre's_neighbours": [{"atoms": "Ge2–Ge3", "group": "GeH₃, which leaves", "length_ang": 4.26, "bond_order": 0, "charge": -0.19}, {"atoms": "Ge2–Ge1", "group": "GeH₃", "length_ang": 2.434, "bond_order": 0.98, "charge": 0.28, "angle_from_the_leaving_atom": 68}, {"atoms": "Ge2–O7", "group": "OH₂", "length_ang": 1.889, "bond_order": 0.63, "charge": -0.72, "hydrogen_bonds_accepted": 0, "angle_from_the_leaving_atom": 41}, {"atoms": "Ge2–H11", "group": "H", "length_ang": 1.537, "bond_order": 0.95, "charge": -0.08, "angle_from_the_leaving_atom": 133}, {"atoms": "Ge2–H12", "group": "H", "length_ang": 1.537, "bond_order": 0.95, "charge": -0.09, "angle_from_the_leaving_atom": 107}], "other_changing_bonds": [{"atoms": "Ge3–H22", "length_ang": 1.938, "bond_order": 0.44}, {"atoms": "O7–H22", "length_ang": 1.159, "bond_order": 0.47}]}, {"point": "the products' complex", "molecules": "Ge₂H₆O + GeH₄ + 3 H₂O", "free_energy_at_25_C_kJ_per_mol": {"ωB97M-V": 36.3, "PBE0-D3(BJ)": 46.9, "r²SCAN-D4": 39.4, "LC-ωPBE-D3(BJ)": 36.9, "CCSD(T)": 45.5, "ωB97M-V in C-PCM": 47.6}, "energy_without_thermal_terms_by_ωB97M-V_kJ_per_mol": 2.0, "centre": "Ge2", "centre's_charge": 0.69, "centre's_neighbours": [{"atoms": "Ge2–Ge3", "group": "GeH₄, which leaves", "length_ang": 4.372, "bond_order": 0, "charge": 0.39}, {"atoms": "Ge2–Ge1", "group": "GeH₃", "length_ang": 2.438, "bond_order": 0.96, "charge": 0.23}, {"atoms": "Ge2–O5", "group": "OH", "length_ang": 1.836, "bond_order": 0.73, "charge": -0.86, "hydrogen_bonds_accepted": 1}, {"atoms": "Ge2–H11", "group": "H", "length_ang": 1.543, "bond_order": 0.93, "charge": -0.1}, {"atoms": "Ge2–H12", "group": "H", "length_ang": 1.54, "bond_order": 0.95, "charge": -0.09}], "imaginary_modes_counted_as_real_per_cm": ["16i"]}], "barrier": {"at_25_C_kJ_per_mol": {"ωB97M-V": 168.8, "PBE0-D3(BJ)": 172.8, "r²SCAN-D4": 170.7, "LC-ωPBE-D3(BJ)": 185.7, "CCSD(T)": 183.8, "ωB97M-V in C-PCM": 192.1}, "range_over_the_methods_kJ_per_mol": 23.3, "that_range_as_percent_of_ωB97M-V's_barrier": 14, "by_ωB97M-V_it_runs": "from the separate reactants to held point 1", "its_parts_by_ωB97M-V_kJ_per_mol": {"energy_in_a_vacuum": 246.3, "the_continuum": -114.3, "zero_point_energy": -3.0, "thermal_enthalpy": 2.4, "minus_T_times_entropy": 37.4}, "the_same_rise_by_the_structures'_B3LYP-D4_kJ_per_mol": 177.2}, "rates": [{"celsius": 25, "barrier_by_ωB97M-V_kJ_per_mol": 168.8, "log10_of_the_rate_per_second_in_pure_water": {"ωB97M-V": -16.8, "PBE0-D3(BJ)": -17.5, "r²SCAN-D4": -17.1, "LC-ωPBE-D3(BJ)": -19.7, "CCSD(T)": -19.4, "ωB97M-V in C-PCM": -20.9}}, {"celsius": 80, "barrier_by_ωB97M-V_kJ_per_mol": 176.6, "log10_of_the_rate_per_second_in_pure_water": {"ωB97M-V": -13.2, "PBE0-D3(BJ)": -13.8, "r²SCAN-D4": -13.5, "LC-ωPBE-D3(BJ)": -15.7, "CCSD(T)": -15.5, "ωB97M-V in C-PCM": -16.7}}, {"celsius": 160, "barrier_by_ωB97M-V_kJ_per_mol": 187.9, "log10_of_the_rate_per_second_in_pure_water": {"ωB97M-V": -9.7, "PBE0-D3(BJ)": -10.2, "r²SCAN-D4": -9.9, "LC-ωPBE-D3(BJ)": -11.7, "CCSD(T)": -11.5, "ωB97M-V in C-PCM": -12.5}}], "another_path": {"mechanism": "direct: no adduct of the new group was found to lie on the path", "points": ["the reactants' complex", {"point": "saddle 2", "what": "Between the two ends of its descents, Ge2–O6 forms, Ge2–Ge3 breaks, H17 moves from O6 to O4 and H22 moves from O4 to O5.", "unstable_mode_per_cm": "23i", "that_mode_mostly_changes": ["Ge2–Ge3"], "free_energy_at_25_C_kJ_per_mol": {"ωB97M-V": 176.1, "PBE0-D3(BJ)": 170.5, "r²SCAN-D4": 165.3, "LC-ωPBE-D3(BJ)": 185.1, "CCSD(T)": 195.2, "ωB97M-V in C-PCM": 193.3}, "energy_without_thermal_terms_by_ωB97M-V_kJ_per_mol": 136.2, "centre": "Ge2", "centre's_charge": 0.59, "centre's_neighbours": [{"atoms": "Ge2–Ge3", "group": "GeH₃, which leaves", "length_ang": 3.236, "bond_order": 0.22, "charge": -0.34}, {"atoms": "Ge2–Ge1", "group": "GeH₃", "length_ang": 2.43, "bond_order": 0.97, "charge": 0.25, "angle_from_the_leaving_atom": 81}, {"atoms": "Ge2–O6", "group": "OH", "length_ang": 1.914, "bond_order": 0.58, "charge": -0.86, "hydrogen_bonds_accepted": 1, "angle_from_the_leaving_atom": 176}, {"atoms": "Ge2–H11", "group": "H", "length_ang": 1.539, "bond_order": 0.94, "charge": -0.09, "angle_from_the_leaving_atom": 76}, {"atoms": "Ge2–H12", "group": "H", "length_ang": 1.53, "bond_order": 0.94, "charge": -0.09, "angle_from_the_leaving_atom": 82}], "other_changing_bonds": [{"atoms": "O4–H22", "length_ang": 1.373, "bond_order": 0.29}, {"atoms": "O5–H22", "length_ang": 1.091, "bond_order": 0.55}]}, {"point": "intermediate 2", "what": "an intermediate with the bond broken and a new group on the centre", "molecules": "Ge₂H₆O + GeH₃⁻ + H₃O⁺ + 2 H₂O", "free_energy_at_25_C_kJ_per_mol": {"ωB97M-V": 160.8, "PBE0-D3(BJ)": 155.6, "r²SCAN-D4": 151.7, "LC-ωPBE-D3(BJ)": 172.4, "CCSD(T)": 173.7, "ωB97M-V in C-PCM": 181.4}, "energy_without_thermal_terms_by_ωB97M-V_kJ_per_mol": 121.6, "centre": "Ge2", "centre's_charge": 0.68, "centre's_neighbours": [{"atoms": "Ge2–Ge3", "group": "GeH₃, which leaves", "length_ang": 4.247, "bond_order": 0, "charge": -0.37}, {"atoms": "Ge2–Ge1", "group": "GeH₃", "length_ang": 2.437, "bond_order": 0.97, "charge": 0.25, "angle_from_the_leaving_atom": 78}, {"atoms": "Ge2–O7", "group": "OH", "length_ang": 1.855, "bond_order": 0.69, "charge": -0.81, "hydrogen_bonds_accepted": 1, "angle_from_the_leaving_atom": 49}, {"atoms": "Ge2–H11", "group": "H", "length_ang": 1.538, "bond_order": 0.95, "charge": -0.08, "angle_from_the_leaving_atom": 150}, {"atoms": "Ge2–H12", "group": "H", "length_ang": 1.54, "bond_order": 0.95, "charge": -0.09, "angle_from_the_leaving_atom": 85}]}, {"point": "saddle 3", "what": "Between the two ends of its descents, H16 moves from O4 to O5.", "unstable_mode_per_cm": "649i", "that_mode_mostly_changes": ["O5–H16", "O4–H16"], "free_energy_at_25_C_kJ_per_mol": {"ωB97M-V": 154.3, "PBE0-D3(BJ)": 148.3, "r²SCAN-D4": 143.8, "LC-ωPBE-D3(BJ)": 164.2, "CCSD(T)": 168.3, "ωB97M-V in C-PCM": 175.0}, "energy_without_thermal_terms_by_ωB97M-V_kJ_per_mol": 123.9, "note": "By ωB97M-V, with the thermal terms, it lies under a neighbouring minimum, and so is no barrier from that side.", "centre": "Ge2", "centre's_charge": 0.67, "centre's_neighbours": [{"atoms": "Ge2–Ge3", "group": "GeH₃, which leaves", "length_ang": 4.203, "bond_order": 0, "charge": -0.36}, {"atoms": "Ge2–Ge1", "group": "GeH₃", "length_ang": 2.436, "bond_order": 0.97, "charge": 0.27, "angle_from_the_leaving_atom": 78}, {"atoms": "Ge2–O5", "group": "OH₂", "length_ang": 1.882, "bond_order": 0.64, "charge": -0.75, "hydrogen_bonds_accepted": 0, "angle_from_the_leaving_atom": 48}, {"atoms": "Ge2–H11", "group": "H", "length_ang": 1.537, "bond_order": 0.95, "charge": -0.07, "angle_from_the_leaving_atom": 83}, {"atoms": "Ge2–H12", "group": "H", "length_ang": 1.536, "bond_order": 0.96, "charge": -0.08, "angle_from_the_leaving_atom": 149}], "other_changing_bonds": [{"atoms": "O4–H16", "length_ang": 1.211, "bond_order": 0.42}, {"atoms": "O5–H16", "length_ang": 1.21, "bond_order": 0.42}]}, "intermediate 1", "saddle 1", "the products' complex"], "barrier_at_25_C_kJ_per_mol": {"ωB97M-V": 176.1, "PBE0-D3(BJ)": 170.5, "r²SCAN-D4": 165.3, "LC-ωPBE-D3(BJ)": 185.1, "CCSD(T)": 195.2, "ωB97M-V in C-PCM": 193.3}}, "net_reaction": {"about": "That bond's reaction with the neutral reagent, between separate molecules in the continuum with no explicit water, each at 1 mol/L but for water, which is pure. Against eight measured equilibria, ωB97M-V's net reactions are 28 kJ/mol (109%) too favourable for the four in which HF replaces a borate's OH, and 6 (47%) off on average for the rest.", "smiles": "O + [GeH3][GeH2][GeH3] >> [GeH4] + [OH][GeH2][GeH3]", "free_energy_at_25_C_kJ_per_mol": {"ωB97M-V": 8.3, "PBE0-D3(BJ)": 20.3, "r²SCAN-D4": 10.3, "LC-ωPBE-D3(BJ)": 12.8, "CCSD(T)": 15.0, "ωB97M-V in C-PCM": 9.5}, "energy_without_thermal_terms_by_ωB97M-V_kJ_per_mol": 27.6}, "other_saddles_or_held_points": {"about": "These are the structures' own B3LYP-D4 energies, with no thermal terms, above the reactants' complex. None is on the paths above.", "list": [{"between": ["the products' complex", "an intermediate with the bond broken and a new group on the centre"], "is_a_saddle": true, "energy_kJ_per_mol": 152.2, "changing_bonds_ang": ["Ge–O 2.73", "Ge–H 1.89", "O–H 1.21"]}, {"between": ["intermediate 1", "an intermediate with the bond broken and a new group on the centre"], "is_a_saddle": false, "energy_kJ_per_mol": 167.1, "changing_bonds_ang": ["Ge–O 3.46"]}, {"between": ["the reactants' complex", "the products' complex"], "is_a_saddle": true, "energy_kJ_per_mol": 180.0, "changing_bonds_ang": ["Ge–Ge 3.02", "Ge–O 2.02", "Ge–H 2.59"]}]}, "starts_in_the_search": 8745, "doubts": ["Some of these results are doubtful; see the notes after them."], "series": ["Ge–GeH₃, with H or GeH₃ on the centre, in which what changes is the number of GeH₃ groups on the centre", "Ge(GeH₃)–GeH₃, with H or OH on the centre, in which what changes is the number of OH groups on the centre", "Ge(GeH₃)–GeH₃, with H or F on the centre, in which what changes is the number of F groups on the centre", "MH₂ with two M′H₃ groups, one of which leaves, in which what changes is the elements M and M′", "GeH₂(GeH₃)–GeH₃ with each etchant"], "structures_ang": {"the separate cluster": ["Ge 0.078 -1.775 1.013", "Ge -0.942 0.286 0.205", "Ge 0.616 1.564 -1.163", "H 1.325 -1.458 1.865", "H -0.905 -2.591 1.881", "H 0.518 -2.656 -0.175", "H -2.202 -0.053 -0.624", "H -1.400 1.145 1.406", "H -0.028 2.865 -1.689", "H 1.074 0.728 -2.376", "H 1.867 1.945 -0.344"], "the reactants' complex": ["Ge -2.769 0.367 0.576", "Ge -1.226 -1.450 0.071", "Ge -0.701 -1.518 -2.308", "O 0.564 1.733 1.993", "O 0.555 1.835 -0.750", "O 2.615 -0.096 1.880", "O 2.539 -0.073 -0.872", "H -2.481 1.586 -0.325", "H -4.229 -0.071 0.335", "H -2.637 0.820 2.048", "H 0.071 -1.276 0.886", "H -1.855 -2.796 0.500", "H -1.781 -2.299 -3.086", "H -0.635 -0.089 -2.886", "H 0.663 -2.198 -2.560", "H -0.262 1.337 2.311", "H 1.891 0.566 2.020", "H 0.455 1.799 1.011", "H -0.267 1.490 -1.132", "H 3.409 0.312 2.255", "H 2.628 -0.163 0.109", "H 1.225 1.121 -0.898", "H 2.229 -0.938 -1.180"], "held point 1": ["Ge 0.478 -0.795 -1.747", "Ge -0.795 -1.249 0.282", "Ge 3.080 -1.858 1.056", "O -3.363 0.482 -1.918", "O 1.581 1.800 1.041", "O -2.164 0.106 0.353", "O -1.089 2.264 1.172", "H 1.668 0.128 -1.452", "H -0.475 -0.108 -2.746", "H 0.965 -2.126 -2.340", "H -0.165 -0.988 1.650", "H -1.656 -2.521 0.260", "H 4.112 -1.035 0.139", "H 2.621 -0.541 1.874", "H 4.203 -2.236 2.147", "H -2.743 0.230 -2.623", "H -4.125 -0.108 -2.032", "H 1.918 0.937 1.363", "H 1.807 1.801 0.097", "H -1.321 2.465 2.093", "H -1.778 1.006 0.685", "H -0.111 2.084 1.175", "H -2.648 0.262 -0.528"], "intermediate 1": ["Ge 1.439 -0.754 -2.504", "Ge 1.143 1.320 -1.265", "Ge -2.056 -1.483 -0.668", "O 0.428 0.677 3.072", "O 0.959 -1.492 1.477", "O -1.023 2.375 1.579", "O -0.689 1.364 -0.745", "H 0.370 -0.851 -3.603", "H 2.840 -0.707 -3.141", "H 1.341 -1.953 -1.549", "H 1.254 2.617 -2.080", "H 1.884 1.434 0.076", "H -3.553 -1.748 -0.208", "H -1.382 -2.502 0.362", "H -2.051 -2.474 -1.908", "H 0.654 -0.094 2.493", "H 1.282 1.061 3.326", "H 1.517 -1.264 0.716", "H 0.123 -1.798 1.074", "H -1.945 2.312 1.872", "H -0.507 1.767 2.178", "H -1.174 0.410 -0.742", "H -0.855 1.782 0.185"], "saddle 1": ["Ge 1.459 -0.751 -2.497", "Ge 1.121 1.314 -1.254", "Ge -2.058 -1.459 -0.668", "O 0.474 0.697 3.072", "O 0.974 -1.492 1.487", "O -1.062 2.359 1.599", "O -0.701 1.323 -0.758", "H 0.403 -0.864 -3.608", "H 2.866 -0.696 -3.123", "H 1.363 -1.958 -1.550", "H 1.247 2.607 -2.077", "H 1.871 1.431 0.082", "H -3.565 -1.631 -0.221", "H -1.409 -2.483 0.361", "H -2.066 -2.402 -1.935", "H 0.687 -0.079 2.495", "H 1.331 1.098 3.282", "H 1.525 -1.273 0.718", "H 0.133 -1.795 1.095", "H -1.978 2.257 1.902", "H -0.519 1.766 2.187", "H -1.221 0.287 -0.741", "H -0.872 1.743 0.154"], "the products' complex": ["Ge -1.834 -0.652 0.142", "Ge -0.039 -1.724 -1.113", "Ge -0.894 2.294 -2.607", "O 0.571 0.554 2.876", "O 1.551 -1.419 -0.247", "O 1.724 1.243 0.467", "O 1.246 -2.066 2.383", "H -3.178 -0.838 -0.592", "H -1.559 0.853 0.301", "H -1.942 -1.289 1.542", "H 0.118 -1.195 -2.554", "H -0.125 -3.262 -1.116", "H -0.765 3.070 -3.931", "H -1.375 3.248 -1.500", "H -1.903 1.147 -2.776", "H 1.263 1.101 1.331", "H -0.395 0.603 2.818", "H 1.425 -1.920 1.417", "H 1.669 -0.451 -0.078", "H 1.085 1.718 -0.087", "H 0.478 1.713 -2.224", "H 2.100 -2.319 2.766", "H 0.780 -0.409 2.783"], "saddle 2": ["Ge -0.075 -1.798 0.748", "Ge -1.474 0.116 0.215", "Ge -0.062 1.282 2.883", "O -0.454 -0.191 -3.148", "O 1.705 -0.039 -1.970", "O -2.369 -0.439 -1.383", "O 1.835 1.596 -0.015", "H -0.393 -2.310 2.167", "H 1.423 -1.454 0.669", "H -0.361 -2.943 -0.255", "H -2.647 0.391 1.174", "H -0.870 1.379 -0.401", "H 1.309 1.539 3.660", "H -0.780 2.621 3.370", "H -0.701 0.334 3.992", "H -0.430 -0.950 -3.752", "H -1.232 -0.350 -2.518", "H 1.708 0.612 -1.166", "H 1.931 -0.920 -1.621", "H -2.728 -1.337 -1.302", "H 1.214 1.409 0.733", "H 0.731 -0.108 -2.458", "H 2.721 1.558 0.380"], "intermediate 2": ["Ge 2.141 -0.263 -0.404", "Ge 0.644 0.644 -2.100", "Ge -1.555 -2.719 -0.722", "O -0.623 -0.645 2.244", "O 0.516 3.194 0.954", "O -1.355 1.391 0.820", "O -1.104 0.481 -1.501", "H 1.814 -1.745 -0.151", "H 3.601 -0.142 -0.884", "H 1.987 0.514 0.918", "H 0.767 2.162 -2.313", "H 0.692 -0.110 -3.443", "H -2.819 -3.697 -0.659", "H -1.235 -2.864 0.852", "H -0.516 -3.860 -1.140", "H -0.838 -1.444 1.715", "H 0.348 -0.635 2.286", "H 1.368 2.729 0.995", "H 0.496 3.753 1.748", "H -0.642 2.107 0.916", "H -1.074 0.607 1.411", "H -1.327 -0.492 -1.370", "H -1.285 1.032 -0.174"], "saddle 3": ["Ge 1.656 1.402 0.313", "Ge 1.628 -0.308 -1.421", "Ge 0.349 -2.479 1.942", "O -1.930 -0.137 -0.981", "O 0.126 -1.404 -1.132", "O -1.879 0.512 1.606", "O -1.367 2.121 -2.302", "H 2.884 2.309 0.105", "H 0.375 2.253 0.227", "H 1.735 0.735 1.697", "H 2.800 -1.300 -1.383", "H 1.357 0.199 -2.846", "H 1.683 -2.263 2.790", "H -0.108 -3.804 2.707", "H -0.534 -1.496 2.860", "H -0.913 -0.787 -1.078", "H -1.292 1.283 1.676", "H -1.764 0.708 -1.490", "H -1.967 0.129 -0.014", "H -1.380 -0.213 2.036", "H -0.566 2.464 -1.872", "H 0.202 -1.865 -0.224", "H -1.098 1.944 -3.217"]}, "notes_on_the_results": {"doubts": ["For saddle 2: the surface is so flat that the vibrations don't confirm it as a saddle.", "The highest point of the climb is held point 1, and no saddle, so the barrier is only a rough one."]}, "run_times": ["search by a learned potential (OrbMol-v2) plus a model of solvation, 3 runs (11 to 23 atoms): 83 to 1,279 s each on 16 vCPUs (AMD EPYC).", "convergence of saddles, with the descents to their ends, by B3LYP-D4 in C-PCM water, in PySCF, 7 runs (23 atoms): 594 to 1,177 s each on 8 vCPUs (AMD EPYC, Intel Xeon).", "relaxation of the lowest candidates by B3LYP-D4 in C-PCM water, in PySCF, 5 runs (23 atoms): 37 to 633 s each on 8 vCPUs (AMD EPYC, Intel Xeon).", "vibrations by B3LYP-D4 in C-PCM water, in PySCF, 8 runs (23 atoms): 532 to 1,183 s each on 16 vCPUs (AMD EPYC, Intel Xeon).", "relaxation of the lowest candidates by B3LYP-D4 in C-PCM water, in PySCF, 5 runs (3 to 12 atoms): 17 to 133 s each on 4 vCPUs (AMD EPYC).", "vibrations by B3LYP-D4 in C-PCM water, in PySCF, 5 runs (3 to 12 atoms): 7 to 235 s each on 4 vCPUs (AMD EPYC, Intel Xeon).", "search by a learned potential (OrbMol-v2) plus a model of solvation, 3 runs (3 to 9 atoms): 10 to 26 s each on 4 vCPUs (AMD EPYC).", "def2-TZVPD single points in PySCF, in four functionals in SMD water, and in ωB97M-V also in C-PCM and a vacuum, 13 runs (3 to 23 atoms): 18 to 721 s each on 4 vCPUs (AMD EPYC, Intel Xeon)."]}